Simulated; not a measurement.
{"formula": "Sc3CoNi2", "space_group": "Cmmm", "property": "magnetic ground state among collinear orders", "method": {"name": "r²SCAN", "program": "dft", "known_error": "On metals of V to Ni other than oxides and halides in our tests, it told rightly whether a magnet has a net moment or is an antiferromagnet in 82 of 96, made strong magnets' net moments 14% too large on average, and gave moments to 13 of 22 that have no magnetic order. Its competing phases and elements may have used any of our builds. Put on one zero, their energies agreed within 0.13 meV per atom in nine of ten, but about one magnetic run in fifty ended in another state."}, "notes": ["The moments are spins alone, and a site's is that within a sphere whose radius is about 0.4 of its atom's shortest bond.", "A label such as Sc1 counts that element's sites, in the structure's order.", "The polarisation is averaged over about 0.1 eV.", "Moments that are too large can reverse the polarisation's sign, as they do in iron.", "r²SCAN puts the magnetic metals Cr, Fe and Co too low in energy beside many of their compounds, so one that has been made can seem unstable, most of all where that element is among its competing phases.", "In our tests r²SCAN made most magnetic metals' net moments too large, a few by over half. A weak moment can be several times too large, and even a large one may not be real."], "caution": "Some of these results are doubtful; see the notes after them.", "structure": {"cell": {"a": 4.461, "b": 13.381, "c": 6.287}, "sites": [["Sc", "4k", 0, 0, 0.2501], ["Sc", "8n", 0, 0.3326, 0.2487], ["Co", "4i", 0, 0.1663, 0], ["Ni", "2b", 0.5, 0, 0], ["Ni", "2c", 0.5, 0, 0.5], ["Ni", "4j", 0, 0.1657, 0.5]], "relaxed_in": "r²SCAN", "starting_structure": "a calculated one from the Alexandria database"}, "values": {"magnetic_order": "ferromagnetic", "kind_of_order_is_decided_in_this_method": true, "net_moment_μB_per_formula_unit": 1.03, "magnetisation_T": 0.13, "site_moments_μB": {"Sc1": -0.09, "Sc2": -0.13, "Co": 1.36, "Ni1": 0.44, "Ni2": 0.05, "Ni3": 0.25}, "spin_polarisation_at_fermi_level_percent": 25, "list_of_orders": [{"order": "parallel spins", "energy_meV_per_magnetic_atom": 0}, {"order": "spins opposed in none of the Co–Co pairs at 3.16 Å, none at 4.46 Å and 1/4 at 6.29 Å", "energy_meV_per_magnetic_atom": 18.7}, {"order": "spins opposed in none of the Co–Co pairs at 3.16 Å, 1/3 at 4.46 Å and half at 6.29 Å", "energy_meV_per_magnetic_atom": 60}, {"order": "spins opposed in none of the Co–Co pairs at 3.16 Å, none at 4.46 Å and half at 6.29 Å", "energy_meV_per_magnetic_atom": 77}, {"order": "spins opposed in all of the Co–Co pairs at 3.16 Å, none at 4.46 Å and none at 6.29 Å", "energy_meV_per_magnetic_atom": 113}]}, "ground_state": {"method": "r²SCAN", "program": "dft", "energy_above_hull_meV_per_atom": 2}, "notes_on_the_results": {"notes": ["By their coarse meshes of k-points, the list's energies can be several meV off.", "This is the lowest state found from 15 collinear starts. The list's distances and energies, per Co, are from rougher runs with fewer k-points, on the structure relaxed from parallel spins. With the two compared states relaxed and with the full k-points, the best other state of short period (spins opposed in none of the pairs at 3.16 Å, 1/3 at 4.46 Å and half at 6.29 Å) lies 53 meV per Co higher. An order that turns over less often, as with two layers up and two down, or unevenly, as with one spin in four, lies closer to parallel spins, at +19.1 meV per Co with the full k-points, but isn't counted as the best other state. The list leaves out further states, from +77 up."]}}